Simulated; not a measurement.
{"fragment": "BBB", "formula": "B3", "face": "Rh(111)", "about": "Part of a survey of atoms and small clusters of C, B, Si and P, some with N or O, which a precursor or co-reactant might leave in the thermal atomic layer deposition of Rh on itself. The slab was cut from the crystal at rev-vdW-DF2's lattice (a = 3.811 Å), and is 6.6 Å thick, with its lowest 50% of atoms held. In rev-vdW-DF2's tests of this slab with Cl, CO and an adatom, a finer k-mesh than the energies' moved an energy of adsorption by up to 0.01 eV (0.6%), a wider cell (where the site was the same) by 0.04 eV (2.1%), and more held layers by 0.06 eV (3.0%), where the percentages are of those energies' mean size. The clean slab has no moment in rev-vdW-DF2, but r²SCAN+rVV10 has a magnetic state that is 3 meV an atom lower, which isn't used.", "method": "Plane-wave PAW DFT. rev-vdW-DF2 made the structures and vibrations, from starts that learned potentials proposed, and r²SCAN+rVV10, optB88-vdW and RPBE are single points on those structures. optB88-vdW is close kin to rev-vdW-DF2, so their agreement shows little, and RPBE has no dispersion, so it binds large fragments too weakly. A star marks what is adsorbed. Each fragment is alone in its cell on a clean face, where a film that grows is crowded and rough. Energies are electronic, with no zero-point energy unless they say so. The slab is Rh64, with its lowest 32 atoms held, in a cell of 1.01 nm² by 20 Å, with a dipole correction. Its k-mesh is 2×2 shifted for structures and 3×3 shifted for energies, which are extrapolated from a Gaussian smearing of 0.2 eV. Each energy had a search for lower electronic states. rev-vdW-DF2's also tested for a magnet, and the other methods have spin only where it found one. Free molecules and solids were relaxed in rev-vdW-DF2 too, in cells and meshes of their own, and each method has one cutoff for them and the slab. Atoms count as bonded within 1.22 times the sum of their covalent radii plus 0.1 Å, and hollows of different stacking aren't told apart. Wavenumbers are with the slab held still, so by the reduced mass the stretch of a bond to one of its atoms is too low, by up to about half where that atom is much the lighter.", "search": "The learned potential PET-MAD relaxed 112 starts, which were made by docking it at random sites. It then tried 64 changes to the lowest. Another learned potential relaxed 144 more starts. DFT relaxed 2 of the proposed structures.", "known_errors": ["Against 9 binding energies of H, O and small molecules on Ru, Rh and Ir, derived from measurements, the mean absolute error was 0.33 eV (29% of the mean size) in rev-vdW-DF2, 0.49 (43%) in r²SCAN+rVV10, 0.33 (29%) in optB88-vdW and 0.29 (25%) in RPBE. In rev-vdW-DF2, all of them were too strong. RPBE's error is mostly that of NH₃ and two alkanes, which it binds too weakly or not at all. In rev-vdW-DF2, 7 differences between them of over 0.2 eV (0.61 on average) were 25% off, and 100% had the right sign. So rev-vdW-DF2 missed our pass mark (0.2 eV and 25%, with differences under 50% off and 85% right in sign). Trends between faces are barely tested. No measured case had a halogen, a precursor or a large ligand, or was on Mo or a compound.", "No measured case had B, Si, P, a bare cluster or a C–C scission, and the error in an energy of formation grows with each atom.", "A random 75 early fragments were searched again, about three times as hard and from another seed. In rev-vdW-DF2 that found a state over 0.1 eV lower (3% of a mean formation energy) in 6 of them, by at most 0.8 eV. The larger ones among them had had about 50 to 65 starts on PET-MAD, where later ones have 112."], "first_starts_that_became_something_else_on_PET-MAD": {"B2* + B*": 4}, "formation_energy_eV": {"reaction": "3 BH3(g) → BBB* + 4.5 H2(g)", "rev-vdW-DF2": -3.88, "r²SCAN+rVV10": -4.2, "optB88-vdW": -3.38, "RPBE": -3.03, "range": "1.17 eV, 32% of their mean size (0.82 eV without RPBE)", "signs": "agree"}, "formation_energy_per_atom_eV": {"rev-vdW-DF2": -1.29, "r²SCAN+rVV10": -1.4, "optB88-vdW": -1.13, "RPBE": -1.01}, "in_rev-vdW-DF2": {"bonded": "B to 3 Rh (×3)", "bonds_to_the_slab_Å": {"B1–Rh(s)": [1.96, 2.04, 2.13], "B2–Rh(s)": [2.14, 2.14, 2.16], "B3–Rh(s)": [1.96, 2.04, 2.13]}, "own_bonds_Å": {"B1–B2": 1.69, "B2–B3": 1.69}, "bader_charge_e": 0.4, "bader_charges_e": {"B1": 0.17, "B2": 0.06, "B3": 0.17}, "work_function_eV": {"clean": 5.43, "with_it": 5.49}, "d_band_centre_of_the_bonded_atoms_when_clean_eV": -1.77, "largest_move_of_a_slab_atom_Å": 0.15, "wavenumbers_cm-1": "319 326 389 390 430 535 539 774 910", "poses_and_their_eV_above_it_on_the_structures_mesh": [["B to 3 Rh (×3)", 0.0], ["B to 3 Rh (×3)", 0.19]], "structure_Å": "B1 0.00 0.00 1.31; B2 1.40 0.93 1.48; B3 1.50 2.61 1.31; Rh(s) -1.38 -0.67 0.09; Rh(s) -0.03 1.75 0.09; Rh(s) 1.48 -0.70 0.09; Rh(s) 2.85 1.67 0.09; Rh(s) 1.39 4.13 0.09"}, "run_times": ["a search for a fragment's poses with the learned potential PET-MAD (67 atoms): 225 s on 16 vCPUs (AMD EPYC).", "relaxations with a learned potential, and not DFT (67 atoms): 12 s on one shared H100.", "rev-vdW-DF2 relaxation of a slab, 3 runs (64 to 67 atoms): 27 to 65 s each on 16 vCPUs (AMD EPYC).", "rev-vdW-DF2 single point on a slab, with a search for lower electronic states, 3 runs (64 to 67 atoms): 15 to 267 s each on 16 vCPUs (AMD EPYC).", "r²SCAN+rVV10 single point on a slab, with a search for lower electronic states, 2 runs (64 to 67 atoms): 103 to 210 s each on 16 vCPUs (AMD EPYC, Intel Xeon).", "optB88-vdW single point on a slab, with a search for lower electronic states, 2 runs (64 to 67 atoms): 34 to 127 s each on 16 vCPUs (AMD EPYC, Intel Xeon).", "RPBE single point on a slab, with a search for lower electronic states, 2 runs (64 to 67 atoms): 28 to 39 s each on 16 vCPUs (AMD EPYC).", "rev-vdW-DF2 force constants of an adsorbate by finite differences in the DFT code (67 atoms): 743 s on 16 vCPUs (Intel Xeon)."]}